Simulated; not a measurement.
{"material": "amorphous B₃₉Al₃₄Si₂₇ oxide", "family": "silicate glasses and oxynitrides", "design": {"base": "Al", "second": "B", "second_percent": 39, "third": "Si", "third_percent": 27, "fourth": null, "fourth_percent": 0, "nitrogen": 0}, "nominal_atomic_percent": {"Al": 12.9, "B": 14.8, "O": 62.05, "Si": 10.25}, "method": "One cell of this glass, which learned potentials quenched from the melt and DFT then relaxed. One cell's values scatter about the glass's. Springs kept the hot anions from pairing. So fast a quench leaves more disorder than a real glass has, and the composition may really crystallise or unmix. VASP then calculated the cells in r²SCAN+rVV10 at one k-point, without spin. A cell counts as relaxed if no force is over 0.15 eV/Å. A learned potential proposes how the ions follow a strain or a field, and directions in which it slides are pinned. That can leave one cell's modulus a fifth too high. The moduli are Voigt's averages, an upper bound. Neighbours are counted within 1.32 times the cation's usual distance to its three nearest anions, and their means are over the cations. The mean bond length averages each kind of bond's median. The formation energy is from the elements' crystals and molecules, whose runs had their own cutoff and k-meshes, with no correction. The electrons' responses are plain r²SCAN's. The spectrum is of independent electrons on a finer mesh, with the empty bands raised by HSE06's shift. Tauc's line is fitted where α is 30,000 to 200,000 per cm, and no gap is given where it ends well below the cells' lowest transitions. The index is at 633 nm, from ε∞ in a finite field, with that spectrum's dispersion.", "check_against_measurements": {"summary": "Against measurements on dense films and bulk glasses of oxides and oxynitrides, this method's mean error, and its root-mean-square error in a change, were: density 1% low and 5% (45 cases); Young's modulus 18% low and 21% (29 cases); index 1% high and 3% (34 cases); dielectric constant κ 3% low and 37% (76 cases); Tauc gap 13% low and 23% (31 cases, and 1 with no value). Over amorphous materials of all sorts, they were 1% high and 2% for 50 bond lengths, and 1% high and 13% for 53 coordination numbers. No formation energy or thermal conductivity was compared.", "properties": {"density": {"bar": "met", "least_change_taken_as_resolved": "12%"}, "Young's modulus": {"bar": "missed, with an error in a change of 21% (23% among films), against a bar of 11% and 64% for predicting no change", "least_change_taken_as_resolved": "26%"}, "refractive index": {"bar": "missed, with an error in a change of 4.1% among films, against a bar of 3.5% and 19% for predicting no change", "least_change_taken_as_resolved": "7%"}, "dielectric constant κ": {"bar": "missed, with an error in a change of 37% (45% among films), against a bar of 15% and 90% for predicting no change", "least_change_taken_as_resolved": "57%"}, "Tauc gap": {"bar": "missed, with an error in a change of 23%, against a bar of 9% and 39% for predicting no change", "least_change_taken_as_resolved": "26%"}, "mean bond length": {"bar": "missed, with an error in a change of 2.7% among films, against a bar of 2% and 22% for predicting no change", "least_change_taken_as_resolved": "4%"}, "mean coordination number": {"bar": "missed, with an error in a change of 13% (15% among films), against a bar of 10% and 69% for predicting no change", "least_change_taken_as_resolved": "17%"}}}, "atoms_in_the_cell": {"Al": 13, "B": 15, "O": 64, "Si": 11}, "density_g_per_cm3": 2.203, "youngs_modulus_gpa": 60.369, "mean_coordination": 3.744, "mean_bond_length_angstrom": 1.603, "formation_energy_ev_per_atom": -2.846, "bulk_modulus_gpa": 42.239, "shear_modulus_gpa": 23.922, "failures": [], "structure_from_the_learned_potential": {"cubic_cell_side_angstrom": 11.175, "positions_angstrom": {"Al": [[4.519, 7.682, 10.818], [5.071, 1.388, 5.962], [3.921, 3.49, 7.939], [4.143, 7.873, 5.091], [8.652, 5.574, 1.065], [8.929, 8.172, 2.567], [6.377, 5.115, 7.09], [5.577, 0.732, 1.982], [1.076, 8.023, 7.998], [3.866, 2.03, 10.909], [2.189, 8.882, 1.849], [4.708, 4.491, 10.192], [3.928, 10.783, 3.847]], "B": [[3.244, 6.152, 1.014], [9.942, 1.559, 6.357], [10.99, 0.804, 8.472], [2.711, 9.709, 6.384], [2.831, 1.72, 2.216], [10.982, 10.797, 5.108], [4.296, 10.723, 10.696], [1.051, 9.106, 10.439], [9.986, 7.586, 7.233], [3.606, 7.154, 8.119], [11.156, 8.544, 3.83], [2.472, 3.822, 5.709], [5.473, 7.874, 7.829], [7.676, 7.686, 6.753], [6.601, 7.533, 1.275]], "O": [[8.834, 7.022, 6.78], [7.954, 4.434, 6.894], [7.757, 4.036, 4.293], [2.864, 4.249, 4.456], [6.004, 8.605, 1.871], [2.876, 5.322, 1.995], [3.164, 7.54, 1.022], [6.092, 7.069, 0.134], [5.623, 4.979, 5.511], [11.095, 6.893, 7.38], [3.518, 0.887, 5.06], [9.933, 5.108, 5.051], [3.869, 5.817, 10.987], [10.141, 7.468, 3.76], [3.278, 9.934, 2.549], [4.384, 9.425, 10.652], [0.142, 8.101, 10.151], [1.448, 9.572, 0.411], [2.392, 6.986, 8.532], [1.835, 1.784, 3.173], [7.746, 6.981, 1.865], [3.07, 10.643, 7.352], [2.9, 4.366, 6.853], [4.708, 7.319, 8.988], [7.584, 8.934, 6.289], [5.708, 4.2, 2.787], [1.014, 8.441, 3.039], [10.059, 8.952, 7.64], [3.528, 9.556, 5.259], [10.001, 0.316, 5.739], [2.641, 2.071, 0.942], [5.712, 10.7, 3.324], [5.288, 4.672, 8.48], [1.18, 0.904, 8.6], [7.535, 4.313, 0.787], [1.077, 0.14, 5.037], [0.882, 5.673, 3.662], [6.58, 7.007, 7.368], [5.714, 9.214, 7.955], [9.791, 5.316, 2.34], [6.767, 1.933, 1.823], [4.979, 0.505, 0.259], [10.338, 11.002, 9.181], [3.206, 6.85, 4.133], [6.114, 0.014, 6.198], [3.383, 0.321, 9.883], [8.852, 8.91, 9.935], [1.617, 9.519, 9.189], [4.242, 7.47, 6.893], [1.713, 8.849, 6.585], [3.522, 3.249, 9.655], [10.341, 1.671, 7.663], [10.697, 9.559, 4.609], [7.931, 10.65, 8.144], [9.473, 2.613, 5.687], [7.977, 9.306, 3.415], [4.609, 2.052, 7.438], [9.342, 6.423, 10.876], [9.842, 8.594, 1.171], [5.725, 2.437, 4.78], [4.048, 1.235, 2.656], [5.211, 3.323, 0.266], [5.692, 8.27, 4.463], [1.684, 2.668, 5.737]], "Si": [[10.472, 5.774, 3.691], [6.386, 3.456, 1.482], [9.24, 9.894, 8.715], [2.48, 5.551, 3.586], [6.391, 9.186, 3.363], [1.998, 1.444, 4.748], [8.77, 4.073, 5.551], [6.787, 10.108, 7.106], [2.326, 10.964, 8.736], [6.129, 3.92, 4.366], [9.8, 7.947, 10.878]]}}, "structure_relaxed_by_dft": {"cubic_cell_side_angstrom": 11.163, "positions_angstrom": {"Al": [[4.524, 7.674, 10.804], [5.035, 1.4, 5.958], [3.907, 3.485, 7.944], [4.138, 7.851, 5.087], [8.666, 5.558, 1.045], [8.948, 8.134, 2.567], [6.363, 5.145, 7.08], [5.583, 0.726, 1.994], [1.052, 8.026, 8.012], [3.874, 2.02, 10.894], [2.195, 8.868, 1.85], [4.721, 4.484, 10.185], [3.932, 10.759, 3.846]], "B": [[3.242, 6.14, 1.009], [9.914, 1.55, 6.359], [10.986, 0.823, 8.476], [2.688, 9.697, 6.372], [2.83, 1.704, 2.214], [10.959, 10.768, 5.132], [4.318, 10.707, 10.69], [1.062, 9.111, 10.428], [9.966, 7.59, 7.189], [3.584, 7.152, 8.115], [0.005, 8.52, 3.85], [2.48, 3.814, 5.701], [5.448, 7.877, 7.807], [7.655, 7.703, 6.711], [6.611, 7.517, 1.265]], "O": [[8.816, 7.039, 6.698], [7.932, 4.441, 6.887], [7.732, 4.043, 4.283], [2.894, 4.229, 4.447], [6.01, 8.58, 1.878], [2.875, 5.301, 1.985], [3.154, 7.53, 1.015], [6.106, 7.064, 0.116], [5.618, 5.041, 5.493], [11.072, 6.894, 7.356], [3.506, 0.877, 5.057], [9.929, 5.071, 5.04], [3.888, 5.809, 10.978], [10.151, 7.435, 3.761], [3.292, 9.918, 2.54], [4.387, 9.408, 10.637], [0.148, 8.111, 10.103], [1.442, 9.556, 0.426], [2.371, 6.987, 8.534], [1.829, 1.761, 3.169], [7.761, 6.959, 1.854], [3.057, 10.642, 7.329], [2.899, 4.36, 6.851], [4.698, 7.317, 8.977], [7.556, 8.961, 6.274], [5.686, 4.218, 2.779], [1.035, 8.428, 3.056], [10.025, 8.949, 7.629], [3.513, 9.533, 5.246], [9.975, 0.294, 5.761], [2.644, 2.049, 0.936], [5.72, 10.676, 3.331], [5.286, 4.663, 8.466], [1.192, 0.925, 8.626], [7.529, 4.313, 0.792], [1.061, 0.138, 5.053], [0.899, 5.642, 3.681], [6.565, 7.02, 7.343], [5.677, 9.222, 7.928], [9.809, 5.311, 2.319], [6.766, 1.939, 1.854], [4.994, 0.496, 0.278], [10.325, 11.0, 9.165], [3.215, 6.836, 4.107], [6.092, 0.043, 6.181], [3.414, 0.334, 9.869], [8.84, 8.907, 9.932], [1.641, 9.531, 9.187], [4.218, 7.461, 6.882], [1.684, 8.845, 6.588], [3.521, 3.256, 9.657], [10.35, 1.687, 7.648], [10.688, 9.525, 4.631], [7.901, 10.652, 8.15], [9.413, 2.583, 5.674], [7.987, 9.261, 3.415], [4.545, 2.025, 7.443], [9.349, 6.402, 10.838], [9.862, 8.549, 1.17], [5.675, 2.485, 4.806], [4.055, 1.227, 2.663], [5.213, 3.313, 0.268], [5.694, 8.246, 4.472], [1.673, 2.669, 5.724]], "Si": [[10.477, 5.743, 3.688], [6.38, 3.456, 1.49], [9.22, 9.898, 8.709], [2.494, 5.527, 3.577], [6.398, 9.161, 3.37], [1.982, 1.433, 4.748], [8.749, 4.058, 5.546], [6.759, 10.128, 7.101], [2.344, 10.976, 8.726], [6.101, 3.954, 4.361], [9.8, 7.932, 10.85]]}}, "run_times": ["melt and quench on the learned potential PET-MAD-S 1.6 (with VASP's single points, to correct its pressure), 6 runs (100 to 103 atoms): 5,797 to 6,289 s each on 4 vCPUs (AMD EPYC).", "r²SCAN+rVV10 relaxation in VASP, 6 runs (100 to 103 atoms): 190 to 1,234 s each on 16 vCPUs (AMD EPYC, Intel Xeon).", "r²SCAN response to a field in VASP, 4 runs (100 to 103 atoms): 578 to 1,537 s each on 16 vCPUs (AMD EPYC, Intel Xeon).", "r²SCAN response to a field in VASP (again, by damped steps, as the Born charges had missed their sum rule) (100 atoms): 1,757 s on 16 vCPUs (AMD EPYC).", "r²SCAN+rVV10 force constants in VASP, 4 runs (100 to 103 atoms): 413 to 682 s each on 16 vCPUs (AMD EPYC).", "r²SCAN+rVV10 elastic constants in VASP, 6 runs (100 to 103 atoms): 541 to 1,231 s each on 16 vCPUs (AMD EPYC, Intel Xeon).", "HSE06 levels in VASP, 4 runs (100 to 103 atoms): 74 to 182 s each on 16 vCPUs (AMD EPYC, Intel Xeon).", "r²SCAN optical spectrum in VASP, 4 runs (100 to 103 atoms): 329 to 515 s each on 16 vCPUs (AMD EPYC, Intel Xeon)."]}